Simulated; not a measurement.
{"material": "amorphous La₈₂Zr₁₈ oxide", "nominal_atomic_percent": {"La": 31.66, "O": 61.39, "Zr": 6.95}, "how_its_cells_were_made": "The learned potential PET-MAD-S 1.6 cooled 6 melts of about 101 atoms (starting temperature 3500 to 4000 K) at 77 to 250 K/ps, with its pressure corrected to DFT's, to 45% of their starting temperature, and then to 300 K in a few ps. VASP, in r²SCAN+rVV10 without spin, then relaxed each glass's atoms and volume at 0 K. Springs kept the hot anions from pairing. So fast a quench leaves more disorder than a real glass has, and the composition may really crystallise or unmix.", "cell": "Number 5 of 6. One cell's values scatter about the glass's.", "atoms_in_the_cell": {"La": 32, "O": 62, "Zr": 7}, "structure": {"method": "A learned potential's quench, last relaxed in r²SCAN+rVV10 by our DFT code.", "cubic_cell_side_angstrom": 11.739, "positions_angstrom": {"La": [[2.96, 3.33, 7.33], [10.69, 4.41, 7.52], [1.22, 4.68, 10.19], [9.01, 4.94, 3.27], [9.3, 11.22, 7.24], [9.44, 5.74, 11.03], [2.03, 10.73, 8.41], [8.97, 11.47, 3.31], [3.29, 7.52, 7.3], [10.98, 2.65, 1.3], [7.04, 8.28, 1.39], [11.32, 1.45, 9.6], [6.63, 5.68, 6.78], [0.22, 2.0, 4.73], [3.08, 8.36, 3.44], [5.56, 0.2, 2.43], [2.88, 2.82, 2.44], [6.58, 3.57, 0.77], [10.07, 10.24, 10.87], [3.65, 1.66, 10.63], [6.96, 8.65, 9.02], [4.84, 5.91, 10.61], [8.69, 2.44, 5.54], [1.51, 11.24, 1.28], [8.0, 2.78, 9.19], [5.4, 5.61, 3.61], [9.1, 7.99, 5.07], [1.45, 8.03, 10.91], [0.23, 9.94, 5.1], [5.5, 2.38, 5.07], [0.58, 5.81, 4.77], [6.16, 9.64, 5.33]], "O": [[11.74, 9.29, 0.53], [11.64, 6.31, 0.43], [1.06, 3.86, 6.24], [9.87, 2.19, 3.26], [10.5, 9.47, 3.2], [1.67, 2.57, 9.33], [4.73, 7.51, 5.04], [8.42, 10.21, 5.21], [3.36, 8.64, 9.56], [10.41, 0.28, 5.23], [3.43, 9.88, 6.69], [9.41, 8.34, 9.39], [7.07, 10.08, 2.83], [10.43, 3.56, 10.16], [0.89, 1.41, 2.6], [2.98, 9.11, 0.84], [3.44, 0.99, 1.22], [1.92, 10.49, 3.68], [7.24, 1.06, 4.13], [2.83, 5.32, 8.6], [7.88, 9.88, 11.3], [10.47, 9.29, 6.74], [10.46, 6.69, 3.55], [7.21, 1.17, 0.86], [6.98, 10.54, 7.55], [6.05, 5.85, 1.38], [6.89, 1.82, 7.24], [4.52, 3.66, 11.36], [1.41, 0.01, 6.19], [1.1, 7.35, 2.55], [7.28, 4.74, 10.45], [7.49, 7.81, 6.77], [1.04, 8.43, 8.47], [11.27, 0.55, 0.09], [9.99, 1.97, 7.63], [0.52, 4.3, 2.93], [1.69, 7.83, 5.34], [10.71, 6.6, 6.53], [7.48, 6.93, 3.7], [6.05, 1.49, 9.87], [5.64, 8.11, 11.15], [5.5, 10.79, 0.51], [2.6, 6.15, 11.59], [4.67, 4.39, 6.1], [10.29, 4.08, 5.19], [8.39, 4.4, 7.55], [3.74, 1.0, 8.22], [9.05, 4.23, 1.08], [5.21, 3.08, 2.8], [2.59, 11.14, 10.69], [3.18, 1.7, 4.65], [5.1, 0.15, 5.97], [5.5, 10.69, 9.65], [9.2, 7.55, 0.93], [11.29, 10.96, 8.94], [5.46, 6.84, 8.45], [11.22, 6.12, 9.27], [7.23, 4.18, 4.72], [4.44, 10.38, 3.87], [3.09, 5.53, 2.88], [1.45, 3.67, 0.55], [8.71, 0.43, 9.91]], "Zr": [[1.52, 5.56, 1.58], [3.21, 11.43, 5.22], [6.97, 11.69, 11.02], [10.94, 7.93, 1.92], [4.25, 9.68, 11.08], [5.66, 0.34, 7.99], [10.92, 7.84, 8.11]]}}, "density": {"method": "The volume that VASP's r²SCAN+rVV10 gave after the learned potential's quench.", "known_error": "It was 4% from the measured density (root mean square) in 45 oxide glasses and dense films.", "g_per_cm3": 6.24}, "thermal_conductivity": {"method": "Calculated by the harmonic theory of Allen and Feldman, in r²SCAN+rVV10 without spin, by our plane-wave PAW DFT code. That relaxed the cell's atoms again at its volume, to 0.003 eV/Å, and found its force constants by perturbation theory, at 500 eV and Γ. They were interpolated to 4×4×4 wavevectors, with the long-ranged forces of the Born charges. A mode's diffusivity sums its couplings to the others by the heat flux, and we gave that sum's delta function a Gaussian's standard deviation of 0.81 meV, which is four spacings of the lower half of the modes. The modes have Bose–Einstein statistics, and the structure is frozen at every temperature. Anharmonicity, the long free paths of sound waves, any electrons' heat and a film's interfaces are left out.", "known_error": "It usually reads low, and it failed its check on films. For about 55 bulk oxide glasses at room temperature, it gave a median 0.8 of the measured value, and 0.65 to 1.1 for eight in ten. About a quarter of those were measured as diffusivities, which we multiplied by our own heat capacities. For 19 oxide and nitride films the median was 0.8 too, but that range was 0.5 to 1.6, and it predicted the changes between one laboratory's films no better than assuming none. In–Zn and In–Ga–Zn oxides read 0.45 to 0.75, and no oxide of Hf or Zr could be checked. Other temperatures are nearly unchecked, and the cold values can be much lower still, as Si₃N₄'s was at 100 K.", "at_300_k_w_per_m_k": 0.793, "along_x_y_and_z_at_300_k_w_per_m_k": [0.815, 0.78, 0.786], "by_temperature_w_per_m_k": {"100 K": 0.457, "150 K": 0.601, "200 K": 0.694, "250 K": 0.754, "300 K": 0.793, "400 K": 0.839, "500 K": 0.863, "600 K": 0.876}}, "dielectric_response": {"method": "Perturbation theory in r²SCAN+rVV10 by our DFT code, on a shifted 2×2×2 mesh, with the ions' part from the harmonic modes at Γ. One soft mode can dominate that part in a cell.", "known_error": "These weren't themselves checked against measurements. In 356 oxide cells both constants were a median 2% above those of a method in VASP, whose static constant erred by about 25% against measured oxides. That one was 1.6 to 1.8 times too high for five of nine films with much La or Zr, and only 0.4 to 0.6 of the four highest measured constants, those of Nb₂O₅, SrTa₂O₆, LaLuO₃ and a bismuth borate.", "electronic_dielectric_constant": 4.44, "static_dielectric_constant": 38.6, "mean_born_charges_e": {"La": 4.11, "O": -2.67, "Zr": 4.86}}, "notes_on_the_results": {"remarks": ["1 of the 6 melts showed Bragg peaks at first, and ended amorphous only when cooled again, faster."]}, "run_times": ["r²SCAN+rVV10 relaxation, perturbation theory with a field and Allen–Feldman sums in our DFT code (101 atoms): 711 s on 16 vCPUs (AMD EPYC)."]}